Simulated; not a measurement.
{"formula": "Na4Pt3", "space_group": "P6/mmm", "property": "relaxed structure and formation energy", "method": {"name": "r²SCAN", "program": "our DFT code", "known_error": "On alloys and other crystals with few anions or none in our tests, it missed measured formation enthalpies by 0.05 eV per atom and volumes by 1.5% on average. Its competing phases and elements may have used any of our builds. Put on one zero, their energies agreed within 0.13 meV per atom in nine of ten, but about one magnetic run in fifty ended in another state."}, "notes": ["A learned potential took the relaxation's first steps, and DFT finished it. No distortion of lower symmetry was looked for, except any that an order of spins or orbitals brings, so the crystal may be unstable against one.", "The values with spin–orbit coupling rest on a further run, with no atom moved. All the others leave it out. In our tests on six compounds, our DFT code and VASP differed by 0.01 eV per atom on average in the coupling's effect on the formation energy.", "The hull is built from a list of measured and predicted phases of these elements, in the same method. Most of those were relaxed by a learned potential and then loosely by DFT, which in a few left the potential's cell as it was.", "In our tests the cohesive energies of 22 transition metals missed by 0.4 eV per atom on average, and a compound carries its elements' errors in proportion.", "The states at the Fermi level are averaged over about 0.1 eV.", "A label such as Na1 counts that element's sites, in the structure's order.", "The formation energy is relative to bcc Na and fcc Pt.", "Our list of phases has no other structure of this formula, so none was compared."], "structure": {"cell": {"a": 5.426, "c": 5.257}, "sites": [["Na", "2c", "1/3", "2/3", 0], ["Na", "2e", 0, 0, 0.2669], ["Pt", "3g", 0.5, 0, 0.5]], "relaxed_in": "r²SCAN", "before_relaxation": {"source": "a calculated one from the Alexandria database", "space_group": "P6/mmm", "cell": {"a": 5.468, "c": 5.366}, "sites": [["Na", "2c", "1/3", "2/3", 0], ["Na", "2e", 0, 0, 0.2647], ["Pt", "3g", 0.5, 0, 0.5]]}}, "values": {"formation_energy_eV_per_atom": -0.265, "energy_above_hull_meV_per_atom": 18, "cohesive_energy_eV_per_atom": 3.31, "band_gap_eV": 0.0, "states_at_fermi_level_per_eV_per_atom": 0.28, "unenhanced_sommerfeld_coefficient_mJ_per_K2_per_mol_of_atoms": 0.67, "density_g_per_cm3": 8.39, "volume_Å3_per_atom": 19.15, "magnetic_order": "none", "formation_energy_with_spin_orbit_eV_per_atom": -0.236, "band_gap_with_spin_orbit_eV": 0.0, "states_at_fermi_level_with_spin_orbit_per_eV_per_atom": 0.34, "dimensions_of_bonding": 3, "is_polar": false, "nearest_neighbours_Å": {"Na–Na": 2.45, "Pt–Pt": 2.71, "Na–Pt": 2.98}, "neighbours": {"Na1": "6 Pt at 3.06 Å and 9 Na (3 at 3.13 and 6 at 3.43 Å)", "Na2": "8 Na (1 at 2.45, 1 at 2.81 and 6 at 3.43 Å) and 6 Pt at 2.98 Å", "Pt": "4 Pt at 2.71 Å and 8 Na (4 at 2.98 and 4 at 3.06 Å) [icosahedron]"}, "lowest_mixture_of_other_formulas": [{"formula": "NaPt", "space_group": "P6_3/mmc", "share_of_atoms": 0.857, "formation_energy_eV_per_atom": -0.33, "structure_is_from": "Alexandria"}, {"formula": "Na", "share_of_atoms": 0.143}], "energy_above_that_mixture_meV_per_atom": 18}, "notes_on_the_results": {"notes": ["The relaxed crystal is itself among the listed phases, one from Alexandria.", "No lower state came from starting with parallel spins.", "Its electrons could fill whole bands, but these overlap the next by at least 1.91 eV."]}, "run_times": {"relaxation_and_ground_state": ["The learned potential PET-MAD, first guess at the structure, which DFT may not use (7 atoms): 35 s on 4 vCPUs (AMD EPYC).", "Our DFT code, r²SCAN single point, 5 runs (7 atoms): from 5 s (7×7×7 k-mesh, light settings) to 14 s (810 k-points) on 4 vCPUs (Intel Xeon), summing to 54 s.", "Our DFT code, r²SCAN relaxation (7 atoms, 7×7×7 k-mesh, 5 steps): 13 s on 4 vCPUs (Intel Xeon).", "Our DFT code, r²SCAN relaxation (7 atoms, 810 k-points, 5 steps): 14 s on 16 vCPUs (Intel Xeon).", "Our DFT code, r²SCAN single point with band energies (7 atoms, 8×8×8 k-mesh, bands at 147 k-points): 12 s on 4 vCPUs (Intel Xeon).", "Our DFT code, r²SCAN single point with density of states (7 atoms, 162 k-points, 1,296-point k-mesh for the density of states): 11 s on 4 vCPUs (Intel Xeon).", "Our DFT code, r²SCAN+SOC single point with density of states (7 atoms, 162 k-points, 1,296-point k-mesh for the density of states): 14 s on 16 vCPUs (Intel Xeon).", "Together these used 16 vCPU-minutes."]}}